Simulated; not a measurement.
{"formula": "Mn2SbAs", "space_group": "P-6m2", "property": "magnetocrystalline anisotropy and orbital moments", "method": {"name": "r²SCAN with spin–orbit coupling, in the projected form, by second variation, summed by tetrahedra", "program": "dft", "known_error": "On 20 ferromagnetic metals in our tests, given their measured structures and orders, it had the measured easy direction for 16 and the anisotropy constant within a factor of two for 10, but another order can reverse its sign. r²SCAN has no unique form for spins that can tilt. On 60 random magnets with small cells, in the DFT code but with smearing, older PAW data and coarser k-meshes, the spin–orbit part in its multicollinear form, which we trust less, differed from the projected form's by a median of 21%, and had the other sign for 6. In the projected form, second variation came within 10% of self-consistent runs for 56 of the 58 of those that had both."}, "notes": ["The anisotropy is for 0 K, and includes the dipolar energy. We haven't tested the orbital moments against measurements.", "The remaining notes are on the crystal's structure and ground state.", "r²SCAN can give a metal moments that are too large, or that the real one lacks, and can choose the wrong order.", "r²SCAN's large moments on Mn made several metals' volumes over 5% too large in our tests."], "structure": {"cell": {"a": 3.926, "c": 5.88}, "sites": [["Mn", "2g", 0, 0, 0.2648], ["Sb", "1c", "1/3", "2/3", 0], ["As", "1f", "2/3", "1/3", 0.5]], "relaxed_in": "r²SCAN", "starting_structure": "a calculated one from the Materials Project"}, "values": {"anisotropy_constant_MJ_per_m3": -0.57, "anisotropy_energy_meV_per_magnetic_atom": -0.14, "easy_plane_at_right_angles_to": "c", "direction_is_clear_of_the_k_point_error": true, "field_that_turns_it_out_of_the_plane_T": 1.3, "spin_magnetisation_T": 1.11, "orbital_moments_μB": {"spins along c": {"Mn": 0.02, "Sb": 0.016, "As": 0.009}, "spins along a": {"Mn": 0.031, "Sb": 0.017, "As": 0.008}}}, "ground_state": {"method": "r²SCAN", "program": "dft", "energy_above_hull_meV_per_atom": 38, "magnetic_order": "ferromagnetic"}, "notes_on_the_results": {"notes": ["Spin–orbit coupling is added to the collinear state by second variation. In r²SCAN the spin moments within atomic spheres are Mn 3.84, Sb −0.19, As −0.15 μB.", "The spins lie in the plane at right angles to c. Along c they cost 0.139 meV per magnetic atom more, so K = −0.57 MJ/m³, to within about 0.13 from the k-points and how they are summed.", "In meV per magnetic atom, the energy along a less that along c is made of −0.186 from spin–orbit coupling in second variation with smearing, −0.004 from removing the smearing and +0.051 from the dipolar fields between the atoms (without a sample's shape). Half the change in each element's spin–orbit energy is Mn −0.102, Sb −0.058, As −0.020. That splits what two elements cause together equally between them, and would add up to the first part if second order were exact.", "Orbital moments are means over a site's atoms, projected on orthogonalised (Löwdin) atomic orbitals, in second variation, and positive where parallel to the atom's spin.", "As a magnet it has no easy axis, and so no magnetic hardness.", "The dipolar part is summed over the spin density of the run without spin–orbit coupling. It leaves out each atom's field on itself, taking an atom to be all the points that lie nearest to it. With touching spheres as the atoms, it would be +0.047 meV per magnetic atom, in place of +0.051.", "In its projected form, r²SCAN sees the spin density only along the direction that is being tested, so a tilt of the spins away from that direction has no exchange field.", "The finest k-mesh has 18,900 points. The directions' energies are summed on it by tetrahedra, which have no smearing but converge more slowly with the k-mesh. The density, the spin and orbital moments and the elements' shares have a Gaussian smearing of 0.1 eV. The PAW data and the cutoff, of 528 eV, are the defaults of the DFT code."]}, "run_times": {"this_property": ["r²SCAN single point (4 atoms, 700 k-points, spin-polarised): 23 s on 4 vCPUs (Intel Xeon).", "NumPy and SciPy, dipolar sum over the spin density: 2 s on 4 vCPUs (Intel Xeon).", "r²SCAN single point with force-theorem magnetic anisotropy, continued from the converged state, 2 runs (4 atoms, 700 k-points, spin-polarised): 2.8 min (5,600-point k-mesh for the non-self-consistent bands) and 4.1 min (18,900-point k-mesh for the non-self-consistent bands) on 4 vCPUs (Intel Xeon).", "Together these used 29 vCPU-minutes."]}}